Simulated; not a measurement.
{"formula": "Ti5Rh6Ge", "space_group": "P2/m", "property": "plasma frequency and Fermi velocity", "method": {"name": "r²SCAN", "program": "The DFT code and BoltzTraP2 26.3.1", "known_error": "In our tests on 28 metals, its plasma frequencies missed the measured ones by 13% in the median and were mostly too high, most of all in the magnets Fe and FeSn, at 1.7 and 2.6 times the measured."}, "notes": ["BoltzTraP2 interpolated the bands from 9585 irreducible k-points. The sums over the Fermi surface are at 300 K, without spin–orbit coupling. The plasma frequency is Drude's, unscreened. All electrons are taken to have one mean free path λ, which isn't calculated. Correlations that make electrons heavier are left out.", "These are the figures of the magnetic order that is given, and can change much with that order.", "The remaining notes are on the crystal's structure and ground state.", "r²SCAN can give a metal moments that are too large, or that the real one lacks, and can choose the wrong order."], "structure": {"cell": {"a": 4.455, "b": 5.878, "c": 6.786, "beta": 101.57}, "sites": [["Ti", "1a", 0, 0, 0], ["Ti", "2m", 0.3612, 0, 0.6494], ["Ti", "2n", 0.366, 0.5, 0.6537], ["Rh", "2j", 0.5, 0.2486, 0], ["Rh", "4o", 0.1173, 0.2511, 0.3144], ["Ge", "1b", 0, 0.5, 0]], "relaxed_in": "r²SCAN", "starting_structure": "a calculated one from the Alexandria database"}, "values": {"plasma_frequency_eV": 1.78, "rms_fermi_velocity_1e5_m_per_s": 2.25, "resistivity_times_mean_free_path_1e-16_ohm_m2": 39.5, "lowest_plasma_frequency_eV": 1.44, "highest_plasma_frequency_eV": 2.02, "resistivity_times_mean_free_path_along_best_axis_1e-16_ohm_m2": 33.6, "resistivity_times_mean_free_path_along_worst_axis_1e-16_ohm_m2": 49.9}, "ground_state": {"method": "r²SCAN", "program": "dft", "energy_above_hull_meV_per_atom": 23, "magnetic_order": "antiferromagnetic"}, "notes_on_the_results": {"notes": ["The plasma frequency is 2.02 eV at 17° from the normal to the bc plane, 1.84 along b and 1.44 at 17° from c, with a root mean square of 1.78. On their own k-mesh, these sums have 0.35 states per eV and atom at the Fermi level.", "The resistivity times λ is 33.6 × 10⁻¹⁶ Ω m² along b, 38.2 at 7° from the normal to the bc plane and 49.9 at 7° from c, with a harmonic mean of 39.5."]}, "run_times": {"this_property": ["r²SCAN single point with band energies, 64 runs (24 atoms, 288 k-points, spin-polarised): from 89 s (bands at 70 k-points) to 5.2 min (bands at 291 k-points) on 16 vCPUs (AMD EPYC), summing to 2.9 h.", "BoltzTraP2, band interpolation and Boltzmann transport, 4 runs (24 atoms, 22 bands): from 5 s (176 irreducible k-points) to 13 s (1,262 irreducible k-points) on 4 vCPUs (AMD EPYC), summing to 30 s.", "BoltzTraP2, band interpolation and Boltzmann transport, 2 runs (24 atoms, 22 bands): 37 s (3,420 irreducible k-points) and 5.6 min (9,585 irreducible k-points) on 32 vCPUs (AMD EPYC).", "Together these used 49 vCPU-hours."]}}